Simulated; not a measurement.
{"formula": "Ba5Mo2O10", "space_group": "Cc", "property": "band gap", "method": {"name": "HSE06, without phonons or spin–orbit coupling", "program": "dft", "known_error": "In our one test on a magnet of a 4d or 5d metal HSE06's gap was about 2 eV wider than the measured one, and in 44 magnetic insulators of 3d metals it missed by 0.7 eV on average."}, "notes": ["Those differ slightly, which adds to the error of any difference between the runs, and can by itself fail a check.", "Whether the gap is direct is judged in the zone of the magnetic cell, which is twice as large as the crystal's primitive cell and folds its bands.", "An atomic sphere holds only a third to three quarters of a 4d or 5d ion's spin.", "The remaining notes are on the crystal's structure and ground state.", "The gap in r²SCAN+U may be too narrow, but a U on Mo or W can also open a gap in a crystal that is really a metal.", "r²SCAN+U can choose the wrong magnetic order, or give one to a crystal that really has none.", "A U can give moments to a compound with one d electron that really has none, as it does the metal SrVO₃, and VO₂, whose ions really pair."], "caution": "Some of these results are doubtful; see the notes after them.", "values": {"band_gap_eV": 1.83, "gap_type": "indirect", "least_direct_gap_eV": 1.88, "sizes_of_the_largest_moments_within_atomic_spheres_μB": {"Mo": 0.43}}, "structure": {"cell": {"a": 6.073, "b": 10.513, "c": 17.877, "beta": 90.46}, "sites": [["Ba", "4a", 0, 0, 0], ["Ba", "4a", 0.0042, -0.0027, 0.2283], ["Ba", "4a", 0.0137, 0.3365, 0.1156], ["Ba", "4a", 0.0079, 0.3164, 0.8825], ["Ba", "4a", 0.0249, 0.3458, 0.3451], ["Mo", "4a", 0.0117, 0.333, 0.5349], ["Mo", "4a", 0.4984, 0.1658, 0.1919], ["O", "4a", 0.2181, 0.4185, 0.6145], ["O", "4a", 0.2468, 0.2428, 0.4948], ["O", "4a", 0.234, 0.2732, 0.7454], ["O", "4a", 0.2493, 0.231, 0.2424], ["O", "4a", 0.2805, 0.098, 0.1085], ["O", "4a", 0.3033, 0.2594, 0.9726], ["O", "4a", 0.431, 0.4283, 0.364], ["O", "4a", 0.4908, 0.3153, 0.1175], ["O", "4a", 0.461, 0.0068, 0.2458], ["O", "4a", 0.4877, 0.0174, 0.9799]], "relaxed_in": "r²SCAN+U (U = 2.7 eV on Mo)", "starting_structure": "a guess, made by putting other elements into another crystal's structure, and relaxing or resizing it with learned potentials"}, "ground_state": {"method": "r²SCAN+U", "program": "dft", "energy_above_hull_meV_per_atom": 30, "band_gap_eV": 1.5, "magnetic_order": "antiferromagnetic"}, "notes_on_the_results": {"notes": ["HSE06 can hold up moments and open a false gap in a compound of a 4d or 5d metal that is really a metal, as many ruthenates and molybdates are.", "The remaining notes are on the crystal's structure and ground state.", "A U works against bonds between atoms of Mo or W, and favours moments in their place: in our tests with r²SCAN, it removed the pairs of MoO₂'s measured structure, and took the real La₂Mo₂O₇ from 9 to 67 meV per atom above the hull. Here such atoms have moments and lie near enough to bond, so those moments, the structure and any gap may be false, and the crystal may seem more stable than it is."]}, "run_times": {"this_property": ["HSE06 single point with band energies (68 atoms, 4 k-points, bands at 1 k-point, spin-polarised): 2.6 min on 32 vCPUs (AMD EPYC).", "PBEsol+U single point, 2 runs (68 atoms, 4 k-points, spin-polarised): 38 to 58 s each on 4 vCPUs (AMD EPYC).", "PBEsol+U search for the lowest filling of the orbitals (68 atoms, 4 k-points, spin-polarised, light settings): 3.3 min on 16 vCPUs (AMD EPYC).", "HSE06 single point with band energies (68 atoms, 4 k-points, bands at 1 k-point, spin-polarised): 12 min on 32 vCPUs (AMD EPYC).", "Together these used 8.8 vCPU-hours."]}}